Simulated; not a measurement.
{"material": "amorphous HfO₂", "defect": "interstitial O", "method": "These results are calculated by density functional theory, in the hybrid HSE06 unless a key names another functional. The film is modelled by 6 periodic cells, with no surface, which were chosen from 12 for a low energy and a wide gap. First the learned potential PET-MAD-S 1.6 quenched them from the melt at about 70 K/ps, with springs to keep hot anions from pairing. r²SCAN then aged each by keeping whichever of over 100 local disturbances lowered it, and r²SCAN+rVV10 relaxed it to zero stress. Plain r²SCAN then relaxed its atoms once more. Each site is a random hollow of a cell. The film only relaxes about the defect, and isn't melted or annealed with it. The search can move the defect by a bond or more, and to another place at each charge. Our plane-wave PAW DFT code relaxed each charge at fixed volume and spin, first in r²SCAN (500 eV) from distorted starts and from the neighbouring charges' structures, and then in HSE06 (450 eV) from the best of those, at Γ. Spin–orbit coupling and zero-point motion are left out. Charged cells have Kumagai and Oba's correction, and vertical levels that of Gake et al., both in our own code, with the film's dielectric constants from perturbation theory in r²SCAN, at Γ in one to three of its cells.", "known_error": "In our tests, mostly on vacancies, H and main-group guests in oxides and nitrides, a site's thermodynamic level in HSE06 moved by 0.05 eV in VASP at the same structures (root mean square), by 0.2 in a cell four times as large, and by 0.2 with 60% more starts, which moved a mean of six sites by 0.1. Most hardly moved, and a few by 1 eV or more. Those starts moved HSE06's vertical levels by 0.4 eV, and formation energies in both HSE06 and r²SCAN by 0.2, apart from two sites in Si₃N₄. Where we compared them, HSE06's gaps of such cells lay from about 1.5 eV under measured ones (SiO₂ and AlN) to about 1 over (Nb₂O₅), so whether a level near an edge is in a real film's gap isn't settled.", "check_against_measurements": "In HSE06, eleven vertical levels in amorphous oxides were 0.9 eV from measured absorption, photoemission and detrapping energies (root mean square), which misses our bar of 0.6, though an absorption also has the attraction that these leave out. The error in a change was 1.2 eV, against 2.1 for predicting none. HSE06's thermodynamic levels in two silicate glasses failed against redox potentials in melts: under 80% of pairs were in order, and changes were worse than predicting none. A melt compensates each charge and these cells don't, and the errors follow the defect's charge, by about 1 eV for each unit.", "definitions": "A level is the Fermi level at which two relaxed charges are equal in energy, whatever barrier lies between them. A vertical level keeps the atoms of its first charge, and has no attraction between electron and hole. Each method's edges are its own highest filled and lowest empty levels of the same cell with nothing added. They can be tail states, and they and the film's own traps can lie on the miscoordinated atoms that a fast quench leaves. U is the level at which a charge gains an electron less that at which it loses one. It is given only at sites where every carrier is on or beside the defect, so its mean needn't be the difference of the mean levels. A carrier counts as spread if under about half of it lies in a sphere of 15 atoms' volume. So small a cell can't hold a shallow, hydrogen-like state. A state with no unpaired electron is spin-restricted. Each method has its own state of each charge, which is the lowest that it found, except that one with a spread carrier has to be 0.7 eV lower to count, and one with a carrier trapped elsewhere 0.5 eV. Charges that weren't tried can be lower, as the film itself can trap further carriers. A bond is any contact within 0.45 Å of the covalent radii's sum that no third atom bridges at over 80°. Formation energies have the Fermi level at the method's own valence edge, and exchange atoms with O₂ molecules. They leave out what the glass itself gained, where undoing the defect shows a gain. An atom's spin or share is that in its Voronoi cell.", "charges_tried": ["+1", "0", "−1", "−2"], "site": "3 of 6", "place_angstrom": [9.12, 5.57, 5.34], "the_host_cells_atoms_by_number_of_bonds_in_r2scan": {"Hf": {"5": 1, "6": 13, "7": 21, "8": 1}, "O": {"2": 1, "3": 49, "4": 21, "5": 1}}, "structure_before_relaxing_made_from_the_r2scan_host": {"lattice_angstrom": [[10.938, -0.028, -0.03], [-0.025, 11.198, -0.152], [-0.032, -0.155, 10.97]], "positions_angstrom": {"Hf1": [6.68, 6.66, 3.52], "Hf2": [5.98, 1.16, 1.39], "Hf3": [10.53, 9.28, 6.73], "Hf4": [8.79, 0.35, 9.76], "Hf5": [5.12, 8.15, 1.07], "Hf6": [5.06, 5.29, 9.14], "Hf7": [2.03, 9.23, 1.51], "Hf8": [10.78, 1.2, 7.3], "Hf9": [0.88, 11.02, 4.26], "Hf10": [2.1, 4.07, 8.31], "Hf11": [7.64, 8.37, 9.2], "Hf12": [6.44, 10.15, 6.79], "Hf13": [2.28, 2.23, 1.56], "Hf14": [10.41, 8.07, 0.11], "Hf15": [1.04, 5.84, 5.53], "Hf16": [5.57, 2.1, 8.78], "Hf17": [10.15, 6.3, 8.27], "Hf18": [4.31, 5.18, 5.21], "Hf19": [4.87, 4.41, 1.29], "Hf20": [6.79, 6.37, 6.71], "Hf21": [10.22, 4.42, 2.96], "Hf22": [9.7, 7.99, 3.35], "Hf23": [2.2, 5.89, 10.92], "Hf24": [1.15, -0.02, 10.28], "Hf25": [4.48, 10.11, 9.85], "Hf26": [7.17, 3.62, 3.73], "Hf27": [3.73, 8.35, 4.34], "Hf28": [1.99, 2.65, 5.27], "Hf29": [8.8, 1.16, 4.87], "Hf30": [8.14, 5.59, 0.51], "Hf31": [3.17, 10.43, 6.83], "Hf32": [6.45, 10.24, 3.34], "Hf33": [9.12, 10.87, 1.59], "Hf34": [5.0, 1.33, 5.14], "Hf35": [8.44, 3.49, 8.12], "Hf36": [10.64, 3.07, 10.77], "O37": [4.13, 3.11, 4.81], "O38": [10.12, 0.3, 3.44], "O39": [2.72, 10.81, 8.86], "O40": [5.93, 8.7, 10.24], "O41": [3.45, 8.84, 10.97], "O42": [2.77, 8.72, 6.07], "O43": [6.44, 3.84, 8.11], "O44": [6.55, 6.6, 8.76], "O45": [6.88, 2.2, 5.1], "O46": [9.47, 10.98, 6.2], "O47": [2.85, 4.48, 1.15], "O48": [9.28, 4.02, 1.08], "O49": [10.67, 6.25, 3.95], "O50": [9.57, 6.83, 1.56], "O51": [7.49, 10.39, 8.51], "O52": [5.23, 0.78, 10.31], "O53": [7.72, 0.53, 11.42], "O54": [2.3, 9.81, 3.5], "O55": [0.19, 7.32, 6.65], "O56": [2.79, 6.46, 4.64], "O57": [10.61, 10.83, 8.56], "O58": [3.47, 7.97, 2.3], "O59": [5.57, 10.28, 1.34], "O60": [8.95, 9.64, -0.3], "O61": [5.37, 0.91, 7.2], "O62": [8.14, 7.46, 4.57], "O63": [7.1, 8.33, 7.02], "O64": [10.7, 9.17, 4.68], "O65": [1.09, 4.36, 10.06], "O66": [9.1, 3.02, 3.86], "O67": [0.47, 6.8, 9.77], "O68": [8.19, 9.33, 2.62], "O69": [4.89, 10.07, 5.2], "O70": [5.29, 7.09, 5.11], "O71": [1.27, 7.32, 1.15], "O72": [0.41, 4.92, 7.39], "O73": [1.51, 1.97, 10.61], "O74": [8.54, 5.43, 7.22], "O75": [4.37, 6.29, 0.14], "O76": [7.69, 0.67, 2.88], "O77": [10.01, 2.09, 9.04], "O78": [4.01, 3.38, 8.98], "O79": [9.32, 4.5, 9.63], "O80": [0.77, 4.07, 4.46], "O81": [5.13, 5.16, 3.13], "O82": [9.46, 8.28, 8.15], "O83": [4.26, 2.41, 1.27], "O84": [7.54, 1.86, 9.11], "O85": [6.68, 6.8, 1.4], "O86": [0.9, 9.48, -0.3], "O87": [7.26, 10.9, 5.1], "O88": [6.61, 5.03, 5.09], "O89": [9.15, 2.34, 6.62], "O90": [2.61, 4.49, 6.27], "O91": [5.66, 8.41, 3.12], "O92": [1.95, 1.58, 3.46], "O93": [3.05, 0.81, 5.67], "O94": [2.23, 11.33, 0.97], "O95": [5.2, 0.71, 3.31], "O96": [0.23, 1.56, 5.35], "O97": [3.02, 5.78, 8.99], "O98": [1.09, 10.68, 6.47], "O99": [4.92, 5.58, 7.08], "O100": [10.31, 0.84, 0.31], "O101": [0.56, 3.38, 1.78], "O102": [10.72, 9.29, 1.93], "O103": [6.3, 4.62, -0.23], "O104": [8.11, 5.24, 2.87], "O105": [4.79, 9.66, 7.92], "O106": [6.48, 3.09, 1.97], "O107": [8.74, 6.89, 10.13], "O108": [1.59, 2.31, 7.4], "O109": [9.12, 5.57, 5.34]}}, "gap_in_hse06_ev": 5.76, "gap_in_r2scan_ev": 4.62, "levels": [{"charges": "+1/0", "above_valence_edge_in_hse06_ev": 0.94, "below_conduction_edge_in_hse06_ev": 4.82, "above_valence_edge_in_r2scan_ev": 0.13}, {"charges": "0/−1", "above_valence_edge_in_hse06_ev": 2.11, "below_conduction_edge_in_hse06_ev": 3.65, "above_valence_edge_in_r2scan_ev": 1.06}, {"charges": "−1/−2", "above_valence_edge_in_hse06_ev": 1.58, "below_conduction_edge_in_hse06_ev": 4.18, "above_valence_edge_in_r2scan_ev": 0.88}, {"charges": "0/−2", "above_valence_edge_in_hse06_ev": 1.84, "below_conduction_edge_in_hse06_ev": 3.92, "above_valence_edge_in_r2scan_ev": 0.97}], "vertical_levels": [{"from_charge": "+1", "to_charge": "0", "above_valence_edge_in_hse06_ev": 3.35, "below_conduction_edge_in_hse06_ev": 2.41}, {"from_charge": "−1", "to_charge": "−2", "above_valence_edge_in_hse06_ev": 3.24, "below_conduction_edge_in_hse06_ev": 2.52}, {"from_charge": "−2", "to_charge": "−1", "above_valence_edge_in_hse06_ev": 0.28, "below_conduction_edge_in_hse06_ev": 5.48}], "u_by_charge_in_hse06_ev": {"0": 1.16, "−1": -0.53}, "states_in_hse06": [{"charge": "+1", "unpaired_electrons": 1, "carriers": "on or beside the defect", "lowest_of_the_charges_tried_at_fermi_levels": "below 0.94 eV", "formation_energy_in_hse06_ev": -0.07, "formation_energy_in_r2scan_ev": 0.56, "correction_included_in_hse06_ev": 0.16, "bonds_of_the_added_O": "O at 1.31, Hf at 2.14, Hf at 2.23 Å", "O_atoms_that_moved_over_1.2_angstrom_and_may_have_moved_the_defect": 2, "new_bonds_between_anions": ["O55–O109 at 1.31 Å"], "atoms_with_most_spin": [{"atom": "O55", "spin": 0.62, "from_the_added_atom_angstrom": 1.3, "bonds": "O at 1.31, Hf at 2.29 Å"}, {"atom": "O109", "spin": 0.32}], "other_minima": [{"uncorrected_energy_over_this_in_hse06_ev": 0.07, "unpaired_electrons": 1}], "unpaired_electrons_tried_in_either_method": [1, 3], "starts": {"HSE06": 2, "r²SCAN": 26}, "largest_force_ev_per_angstrom": 0.031, "relaxed_positions_of_atoms_that_moved_over_0.15_angstrom": {"Hf3": [10.44, 9.4, 6.84], "Hf17": [10.03, 6.1, 8.52], "O55": [1.18, 8.08, 7.64], "O72": [0.48, 5.19, 7.37], "O82": [9.45, 8.03, 8.02], "O109": [11.54, 7.6, 6.51]}}, {"charge": "0", "unpaired_electrons": 0, "carriers": "on or beside the defect", "lowest_of_the_charges_tried_at_fermi_levels": "above 0.94 eV and below 1.84 eV", "formation_energy_in_hse06_ev": 0.87, "formation_energy_in_r2scan_ev": 0.69, "bonds_of_the_added_O": "Hf at 2.03, Hf at 2.06, Hf at 2.12 Å", "O_atoms_that_moved_over_1.2_angstrom_and_may_have_moved_the_defect": 2, "new_bonds_between_anions": ["O37–O80 at 1.45 Å"], "other_minima": [{"uncorrected_energy_over_this_in_hse06_ev": 0.09, "unpaired_electrons": 0}, {"uncorrected_energy_over_this_in_hse06_ev": 0.16, "unpaired_electrons": 0}], "unpaired_electrons_tried_in_either_method": [0, 2], "starts": {"HSE06": 3, "r²SCAN": 27}, "largest_force_ev_per_angstrom": 0.028, "relaxed_positions_of_atoms_that_moved_over_0.15_angstrom": {"Hf34": [5.18, 1.16, 5.18], "O37": [4.69, 3.17, 4.64], "O80": [3.46, 3.5, 3.95], "O87": [7.1, 10.99, 5.09], "O92": [1.82, 1.45, 3.48], "O93": [3.22, 1.05, 5.78], "O109": [11.6, 4.05, 4.47]}}, {"charge": "−1", "unpaired_electrons": 1, "carriers": "on or beside the defect", "formation_energy_in_hse06_ev": 2.98, "formation_energy_in_r2scan_ev": 1.75, "correction_included_in_hse06_ev": 0.01, "bonds_of_the_added_O": "Hf at 2.06, Hf at 2.06, Hf at 2.13 Å", "O_atoms_that_moved_over_1.2_angstrom_and_may_have_moved_the_defect": 2, "atoms_with_most_spin": [{"atom": "O80", "spin": 0.7, "from_the_added_atom_angstrom": 2.7, "bonds": "Hf at 2.15, Hf at 2.28, Hf at 2.36 Å"}, {"atom": "O37", "spin": 0.26, "from_the_added_atom_angstrom": 4.4, "bonds": "Hf at 1.99, Hf at 2.07, Hf at 2.46 Å"}], "unpaired_electrons_tried_in_either_method": [1], "starts": {"HSE06": 1, "r²SCAN": 26}, "largest_force_ev_per_angstrom": 0.03, "relaxed_positions_of_atoms_that_moved_over_0.15_angstrom": {"Hf13": [2.34, 2.67, 1.81], "Hf21": [10.1, 4.5, 3.01], "Hf23": [2.3, 6.03, 10.84], "Hf25": [4.22, 10.12, 9.99], "Hf26": [7.02, 3.61, 3.78], "Hf34": [5.16, 1.28, 5.19], "O37": [4.8, 3.19, 4.76], "O41": [3.38, 8.43, 10.83], "O45": [7.03, 2.19, 5.19], "O47": [2.92, 4.62, 1.11], "O73": [1.49, 1.95, 11.01], "O75": [4.49, 6.23, 0.07], "O80": [3.0, 3.77, 3.7], "O92": [1.8, 1.45, 3.36], "O93": [3.18, 1.03, 5.71], "O94": [2.76, 10.97, 0.51], "O101": [0.58, 3.72, 1.84], "O105": [4.71, 9.79, 7.99], "O109": [11.46, 4.06, 4.59]}}, {"charge": "−2", "unpaired_electrons": 0, "lowest_of_the_charges_tried_at_fermi_levels": "above 1.84 eV", "formation_energy_in_hse06_ev": 4.55, "formation_energy_in_r2scan_ev": 2.63, "correction_included_in_hse06_ev": 0.19, "bonds_of_the_added_O": "Hf at 2.04, Hf at 2.07, Hf at 2.12 Å", "O_atoms_that_moved_over_1.2_angstrom_and_may_have_moved_the_defect": 2, "unpaired_electrons_tried_in_either_method": [0], "starts": {"HSE06": 2, "r²SCAN": 16}, "largest_force_ev_per_angstrom": 0.026, "relaxed_positions_of_atoms_that_moved_over_0.15_angstrom": {"Hf13": [2.35, 2.76, 1.92], "Hf18": [4.25, 5.13, 5.05], "Hf21": [10.07, 4.49, 3.03], "Hf23": [2.33, 6.06, 10.82], "Hf25": [4.22, 10.13, 9.99], "Hf26": [7.01, 3.59, 3.84], "Hf28": [1.87, 2.69, 5.08], "Hf34": [5.16, 1.35, 5.21], "Hf36": [10.74, 3.18, 10.83], "O37": [5.01, 3.25, 4.9], "O41": [3.38, 8.41, 10.82], "O45": [7.1, 2.11, 5.21], "O47": [2.95, 4.67, 1.09], "O73": [1.48, 1.96, 11.05], "O75": [4.52, 6.24, 0.04], "O77": [10.11, 2.07, 9.15], "O80": [2.87, 3.71, 3.67], "O88": [6.82, 5.17, 5.05], "O92": [1.73, 1.4, 3.33], "O93": [3.18, 1.07, 5.69], "O94": [2.78, 10.95, 0.5], "O101": [0.56, 3.77, 1.85], "O105": [4.71, 9.79, 7.99], "O109": [11.33, 4.06, 4.68]}}]}